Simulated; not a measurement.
{"material": "amorphous SiO₂/largely crystalline HfO₂ with an oxide layer of Ce", "family": "dipole layers between amorphous silica and largely crystalline hafnia", "design": {"dopant": "Ce", "codopant": null, "share": 50}, "added_cations_1e14_per_cm2": {"Ce": 7.26}, "method": "Learned potentials made this structure. NEP89 quenched the two films, and PET-MAD relaxed them, and then, with every mass set to 25 u, melted the middle of the stack at 5000 K, held it at 3200 K for 4.5 ps, cooled it to 1400 K in 9 ps and then to 100 K, and relaxed it. r²SCAN at 500 eV (PAW, Γ point, dipole correction) then relaxed it for up to 12 steps, towards 0.12 eV/Å. Atoms tagged 0 stayed where the potentials put them, and those tagged 2 moved as one body. The undoped stacks' and crystalline oxides' values were calculated beforehand in the DFT code, with the same PAW files. A threshold shift is the vacuum step of a blank, which is the same stack with a layer of HfO₂, less this stack's.", "check_against_measurements": "This method missed its check: for six elements, differences between mean shifts were 0.32 V off, where 0.25 was allowed and predicting no change gives 0.44. That supports a large change's direction, and not its size. The other quantities are unchecked. No measured shift was compared for Ce.", "limits": "There is no silicon channel, gate metal or fixed charge, and the layer was put at the interface by hand. The potentials have no explicit long-range electrostatics. PET-MAD's energies favour large dipoles more than r²SCAN's do, so it probably exaggerates differences between layers. The slab's free faces can set its gap. The melt's height is fixed by an assumed volume for each oxide, which the added thickness mostly repeats.", "note": "This is one small glass. Its step scatters from glass to glass by 0.6 to 1.2 V, depending on the layer, so only the mean of many is a prediction. A state's shares are as the DFT code divides it among the atoms, and another division would give other shares.", "zero_of_the_shifts": "The blank only adds HfO₂ to HfO₂, which should shift nothing, yet its vacuum step lies 0.26 ± 0.05 V from that of the stack with no layer, for an unknown cause. So the zero of these shifts is unsure by about that much, and those from the blank were mostly more negative than the measured ones.", "threshold_shift_of_all_cells_V": {"mean": -0.481, "standard_error": 0.057, "cells": 124, "mean_from_the_stack_with_no_layer": -0.22}, "r2SCAN": {"vacuum_step_hafnia_less_silica_eV": -0.901, "slab_gap_eV": 1.544, "highest_filled_state_shares": {"O": 0.95, "Si": 0.0, "Hf": 0.04, "Ce": 0.0}, "lowest_empty_state_shares": {"O": 0.03, "Si": 0.0, "Hf": 0.0, "Ce": 0.97}, "threshold_shift_V": -0.692, "largest_force_left_eV_per_angstrom": 0.089, "dopants": {"Ce": {"effective_coordination_number": 5.37, "oxygen_bond_angstrom": 2.238, "share_of_its_oxygens_on_Si": 0.32, "share_of_its_oxygens_on_Hf": 0.59}}, "Si_O_Si_bridges": 43, "oxygens_on_one_Si": 10, "O_O_bonds": 0}, "structure_from_the_learned_potentials": {"cell_angstrom": [10.5, 10.5, 29.0], "elements": "O O O Si O Si O Si O O O Si Si O Si O Si O O Si O O O Si Si O O O Si Si O Si O Si O Si O Si O Si O O Si O Si O O O O Si O O O O O O O O O O Si O Si O Si O O O O O Si O O O O O Hf O Hf Hf Hf Hf O O O O Hf O O Hf O O Hf O O Hf O O Hf O O O Hf O O O O Hf O Hf Hf O O O Hf O Hf O Hf O Hf O O Hf O O O O O O O O O O Hf Hf O Hf O Hf O O Hf O O O O Ce O O O Ce O O O O Ce O O O Ce O Ce Ce Ce O O Ce", "tags": "000101100101110000010110110111000110101010011011010010101100001101010001111121112211212122222212221121112121221222111212111222212112112122122112111111111111111111111111", "positions_angstrom": [[5.747, 2.725, 7.713], [1.735, 3.892, 5.744], [0.318, 4.396, 7.891], [6.348, 2.935, 9.19], [6.294, 5.914, 7.573], [3.447, 0.918, 12.362], [2.328, 4.072, 9.72], [0.259, 4.372, 6.264], [9.318, 0.576, 5.483], [6.014, 5.615, 12.747], [5.131, 6.697, 5.477], [1.21, 9.089, 12.216], [0.96, 4.889, 9.33], [3.477, 1.95, 13.653], [8.843, 1.992, 6.143], [10.344, 5.91, 5.86], [7.461, 5.685, 8.675], [9.013, 8.357, 6.123], [1.593, 8.544, 7.847], [6.969, 8.323, 10.392], [6.5, 4.325, 5.522], [5.653, 8.948, 9.751], [8.603, 6.012, 12.097], [5.953, 2.95, 6.124], [1.602, 8.048, 9.428], [1.993, 7.713, 12.655], [3.918, 0.04, 8.71], [10.345, 4.762, 10.486], [9.813, 4.897, 12.028], [4.252, 8.966, 9.02], [9.634, 3.344, 5.653], [9.035, 6.769, 6.325], [1.346, 0.962, 8.515], [3.545, 3.471, 10.652], [3.583, 2.528, 17.911], [6.416, 5.857, 5.944], [0.752, 8.802, 10.608], [2.049, 9.017, 6.364], [7.04, 1.598, 9.792], [10.226, 0.905, 8.546], [7.238, 6.812, 9.831], [4.352, 7.884, 7.816], [3.193, 3.701, 6.472], [1.34, 6.471, 9.298], [7.277, 6.616, 12.772], [0.735, 9.336, 5.507], [3.141, 8.283, 10.004], [4.473, 7.904, 14.033], [9.304, 1.963, 7.712], [8.162, 0.692, 10.586], [8.743, 6.346, 7.897], [9.842, 10.011, 7.819], [5.898, 8.291, 16.162], [4.4, 3.028, 5.559], [0.044, 9.108, 13.36], [3.531, 5.275, 6.953], [5.07, 3.486, 10.016], [0.438, 5.396, 13.062], [7.236, 1.981, 5.808], [2.794, 10.474, 6.472], [9.833, 9.723, 6.219], [7.792, 6.409, 5.369], [8.46, 2.298, 13.186], [8.103, 1.055, 12.147], [3.943, 6.858, 6.58], [9.664, 1.004, 10.045], [7.516, 4.09, 8.992], [3.264, 1.927, 11.058], [2.828, 7.73, 5.766], [3.059, 2.506, 7.595], [2.815, 0.906, 7.824], [7.994, 9.573, 10.343], [0.036, 10.481, 17.717], [5.643, 7.938, 19.916], [9.176, 3.452, 12.309], [9.129, 8.597, 16.188], [0.41, 5.537, 23.2], [5.611, 2.638, 19.837], [7.458, 6.448, 19.567], [9.264, 3.937, 18.351], [2.161, 8.202, 22.096], [7.409, 5.538, 23.2], [1.851, 10.381, 15.844], [9.189, 5.346, 19.831], [7.41, 6.79, 21.617], [4.048, 7.776, 17.848], [9.159, 8.201, 22.099], [2.137, 2.669, 20.014], [7.408, 4.066, 21.813], [5.656, 2.95, 22.102], [0.408, 9.316, 21.813], [9.158, 4.39, 23.628], [7.411, 0.285, 23.206], [7.407, 1.539, 21.625], [9.407, 5.967, 15.572], [0.409, 0.284, 23.207], [5.664, 9.638, 23.628], [2.159, 4.388, 23.63], [7.655, 6.875, 16.174], [9.117, 0.16, 19.794], [7.412, 9.319, 21.809], [5.689, 5.416, 19.472], [3.905, 6.539, 19.478], [3.674, 5.215, 17.729], [5.654, 1.582, 23.579], [7.452, 7.783, 18.064], [2.158, 6.83, 23.568], [0.458, 6.537, 19.545], [5.659, 6.833, 23.57], [3.908, 5.538, 23.198], [2.109, 3.957, 18.433], [3.906, 4.064, 21.81], [9.157, 9.636, 23.631], [9.161, 1.58, 23.579], [9.092, 9.17, 18.328], [0.278, 7.88, 18.083], [4.259, 6.922, 15.858], [2.157, 1.578, 23.581], [5.7, 9.165, 18.181], [5.657, 4.392, 23.624], [0.35, 1.244, 19.454], [7.778, 5.302, 17.726], [0.47, 5.142, 17.994], [2.157, 2.947, 22.105], [0.409, 6.789, 21.615], [3.91, 6.79, 21.615], [2.162, 9.636, 23.626], [3.653, 5.518, 14.386], [9.162, 6.831, 23.572], [9.132, 7.898, 19.999], [7.846, 10.333, 14.612], [0.409, 1.538, 21.623], [5.915, 5.634, 15.937], [4.022, 10.399, 17.772], [9.157, 2.95, 22.104], [3.893, 1.243, 19.489], [3.906, 1.539, 21.623], [5.662, 8.202, 22.096], [5.622, 0.131, 19.694], [3.911, 0.285, 23.206], [3.914, 9.318, 21.812], [9.185, 2.691, 19.966], [7.354, 1.299, 19.458], [0.409, 4.064, 21.813], [3.676, 4.458, 11.928], [7.593, 2.687, 17.943], [7.041, 2.871, 13.716], [6.087, 9.533, 13.998], [0.438, 2.669, 17.987], [2.214, 5.362, 19.867], [9.534, 1.818, 14.301], [0.472, 6.872, 14.686], [6.693, 7.969, 11.959], [2.214, 7.871, 19.883], [4.786, 0.023, 12.402], [7.516, 7.324, 14.184], [9.85, 10.413, 15.186], [5.096, 0.287, 15.342], [2.123, 10.43, 12.316], [2.196, 7.424, 15.916], [3.464, 1.272, 15.85], [2.084, 0.169, 19.477], [2.033, 9.133, 17.742], [3.813, 6.614, 12.492], [5.155, 3.819, 13.919], [4.987, 3.047, 15.832], [7.392, 10.341, 17.934], [5.694, 3.985, 17.716]]}, "structure_after_r2SCAN": {"cell_angstrom": [10.5, 10.5, 29.0], "elements": "O O O Si O Si O Si O O O Si Si O Si O Si O O Si O O O Si Si O O O Si Si O Si O Si O Si O Si O Si O O Si O Si O O O O Si O O O O O O O O O O Si O Si O Si O O O O O Si O O O O O Hf O Hf Hf Hf Hf O O O O Hf O O Hf O O Hf O O Hf O O Hf O O O Hf O O O O Hf O Hf Hf O O O Hf O Hf O Hf O Hf O O Hf O O O O O O O O O O Hf Hf O Hf O Hf O O Hf O O O O Ce O O O Ce O O O O Ce O O O Ce O Ce Ce Ce O O Ce", "tags": "000101100101110000010110110111000110101010011011010010101100001101010001111121112211212122222212221121112121221222111212111222212112112122122112111111111111111111111111", "positions_angstrom": [[5.747, 2.725, 7.713], [1.735, 3.892, 5.744], [0.318, 4.396, 7.891], [6.346, 2.93, 9.192], [6.294, 5.914, 7.573], [3.325, 0.779, 12.255], [2.299, 4.012, 9.688], [0.259, 4.372, 6.264], [9.318, 0.576, 5.483], [5.817, 5.53, 12.562], [5.131, 6.697, 5.477], [1.035, 9.026, 12.149], [0.95, 4.868, 9.327], [3.356, 1.811, 13.541], [8.843, 1.992, 6.143], [10.344, 5.91, 5.86], [7.461, 5.685, 8.675], [9.013, 8.357, 6.123], [1.593, 8.544, 7.847], [6.951, 8.323, 10.373], [6.5, 4.325, 5.522], [5.627, 8.935, 9.751], [8.47, 5.878, 12.051], [5.953, 2.95, 6.124], [1.571, 8.03, 9.408], [1.813, 7.656, 12.564], [3.918, 0.04, 8.71], [10.323, 4.765, 10.472], [9.741, 4.832, 11.999], [4.23, 8.965, 9.021], [9.634, 3.344, 5.653], [9.035, 6.769, 6.325], [1.346, 0.962, 8.515], [3.492, 3.34, 10.596], [3.324, 2.258, 17.761], [6.416, 5.857, 5.944], [0.636, 8.758, 10.528], [2.049, 9.017, 6.364], [7.044, 1.599, 9.79], [10.226, 0.905, 8.546], [7.227, 6.82, 9.808], [4.352, 7.884, 7.816], [3.193, 3.701, 6.472], [1.387, 6.436, 9.301], [7.111, 6.485, 12.661], [0.735, 9.336, 5.507], [3.095, 8.302, 9.995], [4.265, 7.684, 13.94], [9.304, 1.963, 7.712], [8.159, 0.678, 10.572], [8.743, 6.346, 7.897], [9.842, 10.011, 7.819], [5.67, 8.026, 16.058], [4.4, 3.028, 5.559], [-0.155, 9.049, 13.262], [3.531, 5.275, 6.953], [5.037, 3.432, 10.012], [0.321, 5.365, 13.061], [7.236, 1.981, 5.808], [2.794, 10.474, 6.472], [9.833, 9.723, 6.219], [7.792, 6.409, 5.369], [8.407, 2.257, 13.164], [8.083, 1.0, 12.139], [3.943, 6.858, 6.58], [9.665, 0.995, 10.046], [7.516, 4.09, 8.992], [3.214, 1.782, 10.936], [2.828, 7.73, 5.766], [3.059, 2.506, 7.595], [2.815, 0.906, 7.824], [7.976, 9.568, 10.31], [-0.212, 10.212, 17.583], [5.399, 7.635, 19.775], [9.172, 3.355, 12.251], [8.976, 8.309, 16.005], [0.153, 5.214, 23.059], [5.349, 2.341, 19.671], [7.21, 6.149, 19.435], [9.005, 3.649, 18.22], [1.904, 7.879, 21.954], [7.152, 5.215, 23.059], [1.597, 10.185, 15.713], [8.935, 5.036, 19.704], [7.154, 6.467, 21.475], [3.801, 7.51, 17.725], [8.902, 7.878, 21.957], [1.883, 2.368, 19.862], [7.151, 3.743, 21.671], [5.4, 2.627, 21.961], [0.152, 8.994, 21.671], [8.901, 4.067, 23.486], [7.154, -0.037, 23.065], [7.15, 1.216, 21.483], [9.13, 5.657, 15.484], [0.153, -0.038, 23.065], [5.407, 9.316, 23.486], [1.902, 4.065, 23.488], [7.392, 6.562, 16.07], [8.875, -0.158, 19.661], [7.155, 8.996, 21.668], [5.432, 5.127, 19.336], [3.647, 6.246, 19.343], [3.414, 4.944, 17.595], [5.397, 1.259, 23.437], [7.222, 7.496, 17.929], [1.901, 6.507, 23.426], [0.202, 6.25, 19.404], [5.402, 6.51, 23.429], [3.651, 5.215, 23.057], [1.849, 3.684, 18.301], [3.649, 3.742, 21.669], [8.9, 9.314, 23.489], [8.904, 1.257, 23.437], [8.857, 8.871, 18.187], [0.047, 7.592, 17.928], [4.031, 6.682, 15.752], [1.9, 1.255, 23.44], [5.448, 8.887, 18.065], [5.4, 4.069, 23.483], [0.094, 0.958, 19.318], [7.503, 4.996, 17.612], [0.212, 4.865, 17.863], [1.9, 2.624, 21.964], [0.152, 6.466, 21.474], [3.653, 6.467, 21.474], [1.905, 9.313, 23.484], [3.46, 5.292, 14.295], [8.905, 6.508, 23.431], [8.89, 7.588, 19.847], [7.679, 10.238, 14.558], [0.152, 1.215, 21.482], [5.677, 5.372, 15.796], [3.778, 10.139, 17.64], [8.9, 2.627, 21.963], [3.638, 0.956, 19.347], [3.649, 1.216, 21.482], [5.405, 7.879, 21.955], [5.374, -0.166, 19.572], [3.655, -0.038, 23.064], [3.657, 8.995, 21.67], [8.935, 2.378, 19.818], [7.115, 0.988, 19.323], [0.152, 3.742, 21.672], [3.554, 4.237, 11.932], [7.337, 2.388, 17.82], [6.984, 2.866, 13.644], [5.926, 9.33, 13.946], [0.184, 2.382, 17.842], [1.958, 5.061, 19.74], [9.422, 1.794, 14.336], [0.109, 6.81, 14.716], [6.686, 7.931, 11.926], [1.959, 7.573, 19.73], [4.634, -0.152, 12.323], [7.313, 7.114, 14.118], [9.659, 10.308, 15.13], [4.866, 0.02, 15.252], [1.953, 10.366, 12.237], [1.971, 7.211, 15.78], [3.231, 1.067, 15.724], [1.831, -0.122, 19.33], [1.802, 8.868, 17.622], [3.525, 6.429, 12.44], [5.014, 3.669, 13.827], [4.797, 2.782, 15.706], [7.154, 10.044, 17.804], [5.445, 3.676, 17.625]]}, "run_times": ["melt and quench of 2 cells with the learned potential PET-MAD, 64 runs (168 atoms): 2,114 to 5,692 s each on 4 vCPUs (AMD EPYC, Intel Xeon).", "r²SCAN relaxation, 128 runs (168 atoms): 595 to 18,327 s each on 16 vCPUs (AMD EPYC, Intel Xeon).", "HSE06 single point, 4 runs (168 atoms): 548 to 1,435 s each on 16 vCPUs (AMD EPYC, Intel Xeon)."]}